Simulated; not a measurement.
{"formula": "Sc8C3NS3", "space_group": "R-3m", "property": "electric field gradients and quadrupole couplings", "method": {"name": "r²SCAN", "program": "dft", "known_error": "In our tests on 74 crystals, 83 quadrupole couplings of various elements lay typically 10% from the measured ones, and within 25% four times in five, though small ones can be far off."}, "notes": ["The gradients are for atoms at rest. Vzz is the tensor's principal value of largest size. A coupling is the size of eQVzz/h, for the isotope's tabulated quadrupole moment Q (Stone, IAEA, INDC(NDS)-0833, 2021). A site's number counts its element's sites in the structure's order."], "caution": "Some of these results are doubtful; see the notes after them.", "structure": {"cell": {"a": 6.803, "c": 17.54}, "sites": [["Sc", "6c", 0, 0, 0.2362], ["Sc", "18h", 0.166, 0.834, 0.0975], ["C", "9d", 0.5, 0, 0.5], ["N", "3b", 0, 0, 0.5], ["S", "9e", 0.5, 0, 0]], "relaxed_in": "r²SCAN", "starting_structure": "a calculated one from the Alexandria database"}, "values": {"sites": {"Sc1": {"Vzz_1e21_V_per_m2": 0.47, "asymmetry": 0.0, "Vzz_axis": "along c", "isotope": "45Sc", "quadrupole_coupling_size_MHz": 2.5, "highest_NQR_line_MHz": 0.536}, "Sc2": {"Vzz_1e21_V_per_m2": 3.03, "asymmetry": 0.15, "Vzz_axis": "at 84° to its shortest bond (to C)", "isotope": "45Sc", "quadrupole_coupling_size_MHz": 16.1, "highest_NQR_line_MHz": 3.45}, "C": {"Vzz_1e21_V_per_m2": 0.34, "asymmetry": 0.28}, "N": {"Vzz_1e21_V_per_m2": 0.04}, "S": {"Vzz_1e21_V_per_m2": -1.89, "asymmetry": 0.27, "isotope": "33S", "quadrupole_coupling_size_MHz": 3.18, "highest_NQR_line_MHz": 1.61}}}, "ground_state": {"method": "r²SCAN", "program": "dft", "energy_above_hull_meV_per_atom": 16, "magnetic_order": "none"}, "notes_on_the_results": {"notes": ["At C, N and S, a coarser mesh of k-points may change the gradient by up to a quarter, or by 0.04 × 10²¹ V/m² where it is small.", "At N the asymmetry comes out as 0.00, and 14N's coupling and highest NQR line as 0.02 and 0.015 MHz. Only Vzz is given as a value, and it shows only that the gradient is near zero, since in a metal so small a one may be mostly the k-mesh's noise."]}, "run_times": {"this_property": ["r²SCAN single point with electric field gradients, 2 runs (15 atoms): 8 s (432 k-points) and 13 s (1,024 k-points) on 16 vCPUs (AMD EPYC)."]}}